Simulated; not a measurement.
{"formula": "Mg3Ag4In2", "space_group": "P-3m1", "property": "orbital make-up of the electronic states", "method": {"name": "r²SCAN, with Löwdin's projections of the states", "program": "our DFT code", "known_error": "In our tests on 61 crystals, our DFT code and VASP agreed within 0.05 eV on a centre and 1 point on a share nine times in ten, but another choice of orbitals often changes a share by 10 to 60% of itself, and typically moves a centre by 0.1 eV, or by 0.3 for an early metal's d and 0.7 for a metal's p."}, "notes": ["Our DFT code projects the states on free atoms' orbitals, made orthogonal by Löwdin's method, and our own script averages over energy, so counts and shares are approximate.", "A shell's centre is the mean energy of the middle 80% of its filled states, over all its element's atoms, and its marks are the means around their 10% and 90% points. Its count includes its share of the bonds, so a formally empty shell has one too.", "Energies are from the Fermi level, and states are counted down to −12 eV, or −17 for In 5s and In 5p. A shell may have gaps between its marks, so its centre is a mean and needn't be a level. Weight in a distant band can pull a mark far out, and the centre too.", "Densities of states are of both spins, and are converged to about 5%, except beside narrow peaks and in dips. Those at the Fermi level are averaged over about 0.1 eV, so beside a steep edge they take in its tail.", "These states are calculated without spin–orbit coupling, which would split In 5p."], "caution": "Some of these results are doubtful; see the notes after them.", "structure": {"cell": {"a": 4.738, "c": 8.77}, "sites": [["Mg", "1a", 0, 0, 0], ["Mg", "2d", "1/3", "2/3", 0.4241], ["Ag", "2c", 0, 0, 0.34], ["Ag", "2d", "1/3", "2/3", 0.1022], ["In", "2d", "1/3", "2/3", 0.7752]], "relaxed_in": "r²SCAN", "starting_structure": "a calculated one from the Alexandria database"}, "values": {"filled_shells": {"Ag 4d": {"electrons_per_atom": 9.8, "centre_eV": -5.61, "lower_mark_eV": -6.3, "upper_mark_eV": -4.7}, "In 5s": {"electrons_per_atom": 1.5, "centre_eV": -6.21, "lower_mark_eV": -8.4, "upper_mark_eV": -1.8}, "In 5p": {"electrons_per_atom": 3.3, "centre_eV": -3.08, "lower_mark_eV": -6.4, "upper_mark_eV": -0.7}}, "states_at_the_fermi_level_per_eV_per_atom": 0.2, "mean_states_per_eV_per_atom_in_ranges_from_the_fermi_level": {"−1.5 to 0 eV": 0.26, "−0.3 to 0 eV": 0.22, "0 to 0.3 eV": 0.2, "0 to 1.5 eV": 0.26}, "shares_at_the_fermi_level_percent": {"In 5p": 47, "Ag 4d": 6, "In 5s": 6, "the rest": 41}, "states_at_the_fermi_level_per_eV_per_atom_of_its_element": {"Ag 4d": 0.028, "In 5s": 0.051, "In 5p": 0.43}}, "ground_state": {"method": "r²SCAN", "program": "our DFT code", "energy_above_hull_meV_per_atom": 20, "magnetic_order": "none"}, "notes_on_the_results": {"notes": ["Within 1.5 eV of the Fermi level the density of states, per eV and atom and averaged over about 0.1 eV, is highest (0.36) at the upper end of that range. Within 1.5 eV of the Fermi level it is lowest (0.19) at +0.25 eV.", "The rest of the states lies in shells that aren't named, such as most elements' outer s, or in no orbital, as between the atoms. At the Fermi level it is so large that the named shells are a poor description. Most metals' empty p shells aren't projected on, so their neighbours' counts and shares take in part of that weight."]}, "run_times": {"this_property": ["Our DFT code, r²SCAN single point with density of states (9 atoms, 324 k-points, 2,048-point k-mesh for the density of states): 14 s on 16 vCPUs (AMD EPYC)."]}}